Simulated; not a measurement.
{"formula": "Ca2NbVO6", "space_group": "P-1", "property": "band gap and magnetic moments under pressure", "method": {"name": "r²SCAN+U (U = 1 eV on V), from cells of slightly less and more volume with the shape and atoms relaxed, at 0 K", "program": "dft", "known_error": "In our tests of r²SCAN on nine mostly stiff crystals without moments, the gap's dE/d ln V was on average 1.0 eV from the measured one and its dE/dP 7 meV per GPa, though a soft crystal's error per GPa can be many times that, and those tests say nothing of a magnet's slopes."}, "notes": ["The remaining notes are on the crystal's structure and ground state.", "In our tests on oxides, the gap in r²SCAN with a U missed measured ones by 0.5 eV on average, and was about as often too wide as too narrow.", "r²SCAN+U can choose the wrong magnetic order, or give one to a crystal that really has none.", "With a U, an order of the d orbitals can distort a crystal far more than it really does."], "values": {"gap_slope_with_pressure_meV_per_GPa": -14.9, "gap_slope_with_log_volume_eV": 2.62, "least_direct_gap_slope_with_log_volume_eV": 2.26, "log_moment_slope_with_log_volume": 0.33, "hydrostatic_bulk_modulus_GPa": 176}, "structure": {"cell": {"a": 5.442, "b": 5.448, "c": 5.505, "alpha": 119.5, "beta": 119.34, "gamma": 90.31}, "sites": [["Ca", "2i", 0.2529, 0.733, 0.4871], ["Nb", "1a", 0, 0, 0], ["V", "1e", 0.5, 0.5, 0], ["O", "2i", 0.1954, 0.6938, 0.0004], ["O", "2i", 0.2606, 0.1562, 0.9167], ["O", "2i", 0.2939, 0.2917, 0.4913]], "relaxed_in": "r²SCAN+U (U = 1 eV on V)", "starting_structure": "a calculated one from the Alexandria database"}, "ground_state": {"method": "r²SCAN+U", "program": "dft", "energy_above_hull_meV_per_atom": 17, "band_gap_eV": 0.74, "magnetic_order": "antiferromagnetic"}, "notes_on_the_results": {"notes": ["With 2% less and more volume (steps of 0.02 in ln V), and the shape and atoms relaxed, in the same magnetic order, the pressure changes by +3.66 and −3.37 GPa, which is a bulk modulus of 176 GPa. Each 1% of volume changes a by 0.35%, b by 0.35% and c by 0.35%, and the angles too.", "The r²SCAN+U gap changes by −52 meV when squeezed and by +53 meV when stretched, so dE/d ln V is 2.62 eV and dE/dP is −14.9 meV per GPa.", "The least direct gap changes by −43 meV when squeezed and by +47 meV when stretched, so its dE/d ln V is 2.26 eV and its dE/dP is −12.9 meV per GPa.", "The integral of the spin density's size, which is 0.21 μB per atom, changes by −0.68% when squeezed and by +0.66% when stretched, so d ln m/d ln V is 0.33.", "The remaining notes are on the crystal's structure and ground state.", "The crystal's relaxation began in space group C2/m with 10 atoms in the primitive cell, and didn't keep that symmetry.", "The crystal lies 17 meV per atom above another structure of this formula, one from Alexandria in space group P2_1/c."]}, "run_times": {"this_property": ["r²SCAN+U relaxation in a fixed cell, 9 runs (20 atoms, 150 k-points, spin-polarised): from 40 s (1 step) to 1.7 min (5 steps) on 16 vCPUs (AMD EPYC), summing to 12 min.", "r²SCAN+U single point with band energies, 3 runs (20 atoms, 150 k-points, spin-polarised): from 36 s (bands at 100 k-points) to 41 s (bands at 94 k-points) on 16 vCPUs (AMD EPYC), summing to 1.9 min.", "Together these used 3.7 vCPU-hours."]}}